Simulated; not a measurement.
{"formula": "Na5YW4O16", "space_group": "I4_1/a", "property": "refractive index and optical absorption", "method": {"name": "r²SCAN by independent particles, moved to HSE06's gap, without excitons, local fields, phonons or spin–orbit coupling", "program": "dft", "known_error": "In our tests on 54 crystals with direct gaps over 1.2 eV, it missed the refractive index measured below the gap by 3% on average, while Abbe numbers were about a quarter too high, and absorption near the edge was often only half the measured."}, "notes": ["If p, d or f levels of W form a band edge, spin–orbit coupling mixes them, which can brighten a weak or forbidden transition, though not one that parity forbids.", "The onsets share the error of HSE06's gap. In our tests on 35 oxides of early transition metals to which it gave over 4 eV, HSE06's gap was always wider than the measured one, mostly an edge of absorption, by 1.0 eV on average.", "The remaining notes are on the crystal's structure and ground state.", "In a wide-gap oxide of Ti, V, Nb, Ta, Mo or W, the gap in r²SCAN is typically 0 to 15% below the measured edge of absorption, by our tests."], "values": {"refractive_index_at_long_wavelengths": 1.83, "electronic_permittivity": 3.37, "refractive_index_at_589_nm": 1.87, "refractive_index_at_589_nm_by_polarisation": {"across c": 1.86, "along c": 1.87}, "birefringence_at_long_wavelengths": 0.004, "birefringence_at_589_nm": 0.004, "abbe_number": 39, "onset_of_direct_absorption_at_1_per_μm_eV": 6.29, "onset_above_band_gap_eV": 0.11, "onset_of_direct_absorption_at_10_per_μm_eV": 6.39, "direct_absorption_at_589_nm_per_μm": 0, "efficiency_of_an_ideal_solar_cell_0.5_μm_thick_by_direct_absorption_percent": 0.0}, "structure": {"origin_choice": 2, "cell": {"a": 11.436, "c": 11.262}, "sites": [["Na", "4a", 0, 0.25, 0.125], ["Na", "16f", 0.1198, 0.0447, 0.8447], ["Y", "4b", 0, 0.25, 0.625], ["W", "16f", 0.093, 0.0669, 0.3642], ["O", "16f", 0.0303, 0.398, 0.275], ["O", "16f", 0.0608, 0.3644, 0.7886], ["O", "16f", 0.0808, 0.4283, 0.5582], ["O", "16f", 0.1837, 0.465, 0.9807]], "relaxed_in": "r²SCAN", "starting_structure": "a calculated one from the Materials Project"}, "ground_state": {"method": "r²SCAN", "program": "dft", "energy_above_hull_meV_per_atom": 0, "magnetic_order": "none"}, "notes_on_the_results": {"notes": ["Every transition is moved up by 1.11 eV, which makes the least direct gap 6.19 eV, as in HSE06. That is also its band gap.", "The transition across r²SCAN's least direct gap, at Γ, is forbidden or nearly so: its Kane energy 2|p|²/m is under 0.01 eV. The first transition at that point whose mean Kane energy is 1 eV or more lies 0.46 eV higher.", "The polarisations' onsets lie close together: their spread, from where one reaches 1 per μm to where all do, is 0.04 eV.", "Up to 13 eV, the mean ε₂, smoothed by 0.1 eV, has peaks of 6.8 at 7.0 eV and 4.8 at 10.6 eV."]}, "run_times": {"this_property": ["HSE06 single point with band energies (52 atoms, 2×2×2 k-mesh, bands at 1 k-point): 25 s on 16 vCPUs (AMD EPYC).", "r²SCAN single point with independent-particle optics (52 atoms, 3×3×3 k-mesh, 414 bands, k·p interpolation between the k-points): 59 s on 16 vCPUs (AMD EPYC).", "r²SCAN single point with independent-particle optics (52 atoms, 3×3×3 k-mesh, 1 k-point for the optics, 148 empty bands): 28 s on 16 vCPUs (AMD EPYC).", "Together these used 30 vCPU-minutes."]}}